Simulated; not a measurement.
{"formula": "Ag3AlTe4", "space_group": "I-42m", "property": "orbital make-up of the electronic states", "method": {"name": "r²SCAN+rVV10, with Löwdin's projections of the states", "program": "our DFT code", "known_error": "In our tests on 61 crystals, our DFT code and VASP agreed within 0.05 eV on a centre and 1 point on a share nine times in ten, but another choice of orbitals often changes a share by 10 to 60% of itself, and typically moves a centre by 0.1 eV, or by 0.3 for an early metal's d and 0.7 for a metal's p."}, "notes": ["Our DFT code projects the states on free atoms' orbitals, made orthogonal by Löwdin's method, and our own script averages over energy, so counts and shares are approximate.", "A shell's centre is the mean energy of the middle 80% of its filled states, over all its element's atoms, and its marks are the means around their 10% and 90% points. Its count includes its share of the bonds, so a formally empty shell has one too.", "Energies are from the Fermi level, and states are counted down to −12 eV, or −17 for Al 3p, Te 5s and Te 5p. A shell may have gaps between its marks, so its centre is a mean and needn't be a level. Weight in a distant band can pull a mark far out, and the centre too.", "Densities of states are of both spins, and are converged to about 5%, except beside narrow peaks and in dips. Those at the Fermi level are averaged over about 0.1 eV, so beside a steep edge they take in its tail.", "The rest of the states lies in shells that aren't named, such as most elements' outer s, or in no orbital, as between the atoms. Most metals' empty p shells aren't projected on, so their neighbours' counts and shares take in part of that weight.", "These states are calculated without spin–orbit coupling, which would split Te 5p."], "values": {"filled_shells": {"Ag 4d": {"electrons_per_atom": 9.8, "centre_eV": -4.14, "lower_mark_eV": -4.7, "upper_mark_eV": -2.5}, "Al 3p": {"electrons_per_atom": 1.9, "centre_eV": null, "lower_mark_eV": null, "upper_mark_eV": -1.4}, "Te 5s": {"electrons_per_atom": 1.8, "centre_eV": -11.16, "lower_mark_eV": -11.7, "upper_mark_eV": -7.5}, "Te 5p": {"electrons_per_atom": 4.5, "centre_eV": -2.48, "lower_mark_eV": -4.9, "upper_mark_eV": -0.5}}, "states_at_the_fermi_level_per_eV_per_atom": 0.71, "mean_states_per_eV_per_atom_in_ranges_from_the_fermi_level": {"−1.5 to 0 eV": 0.71, "−0.3 to 0 eV": 0.6, "0 to 0.3 eV": 0.65, "0 to 1.5 eV": 0.17}, "shares_at_the_fermi_level_percent": {"Te 5p": 78, "Ag 4d": 16, "Al 3p": 1, "Te 5s": 1, "the rest": 4}, "states_at_the_fermi_level_per_eV_per_atom_of_its_element": {"Ag 4d": 0.31, "Al 3p": 0.062, "Te 5s": 0.008, "Te 5p": 1.1}}, "structure": {"cell": {"a": 6.186, "c": 12.697}, "sites": [["Ag", "2a", 0, 0, 0], ["Ag", "4d", 0, 0.5, 0.25], ["Al", "2b", 0, 0, 0.5], ["Te", "8i", 0.2423, 0.2423, 0.3791]], "relaxed_in": "r²SCAN+rVV10", "starting_structure": "a calculated one from the Alexandria database"}, "ground_state": {"method": "r²SCAN+rVV10", "program": "our DFT code", "energy_above_hull_meV_per_atom": 88, "magnetic_order": "none"}, "notes_on_the_results": {"notes": ["Part of Al 3p lies far down, among the s bands, which pull its lower mark down to −11.2 eV, and can pull its centre too, which comes out at −4.93 eV, so neither is given as a value.", "Within 1.5 eV of the Fermi level the density of states, per eV and atom and averaged over about 0.1 eV, is highest (0.96) at −0.80 eV. It stays above half of that from −2.28 to +0.23 eV, which reaches beyond those 1.5 eV. Within 1.5 eV of the Fermi level it is lowest (0.000) at +1.45 eV."]}, "run_times": {"this_property": ["Our DFT code, r²SCAN+rVV10 single point with density of states (8 atoms, 7×7×7 k-mesh, 12×12×12 k-mesh for the density of states): 53 s on 16 vCPUs (Intel Xeon)."]}}